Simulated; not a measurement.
{"formula": "MgSe", "space_group": "P6_3/m", "property": "Bader charges", "method": {"name": "r²SCAN+rVV10, with Bader's analysis of the density", "program": "our DFT code", "known_error": "In our tests on over 100 crystals, our DFT code's and VASP's mean charges of an element differed by 0.01 e in the median, and by about 0.3 e at most, in perchlorates, where our DFT code's match a calculation with all the electrons."}, "notes": ["A Bader charge is not an oxidation state: in a salt it's usually smaller, and in an alloy it also counts how the atoms share the space.", "Our own script averages the atoms' charges, and gives any maximum of the density on a bond between two like atoms of a non-metal or metalloid to those atoms.", "The remaining notes are on the crystal's structure and ground state.", "The gap in r²SCAN+rVV10 is typically 20 to 30% too narrow, by our tests."], "structure": {"cell": {"a": 10.06, "c": 4.294}, "sites": [["Mg", "6h", 0.0701, 0.417, 0.25], ["Se", "6h", 0.0892, 0.6856, 0.25]], "relaxed_in": "r²SCAN+rVV10", "starting_structure": "a calculated one from the Alexandria database"}, "values": {"mean_charges_e": {"Mg": 1.66, "Se": -1.66}, "mean_basin_volumes_Å3": {"Mg": 6.9, "Se": 48.8}}, "ground_state": {"method": "r²SCAN+rVV10", "program": "our DFT code", "energy_above_hull_meV_per_atom": 120, "magnetic_order": "none"}, "notes_on_the_results": {"notes": ["The basins leave out 11% of the cell, where the density is under 0.001 electrons per bohr³.", "The remaining notes are on the crystal's structure and ground state.", "The crystal lies 120 meV per atom above another structure of this formula, a measured one (COD 9008673) in space group Fm-3m."]}, "run_times": {"this_property": ["Our DFT code, r²SCAN+rVV10 single point with Bader charges (12 atoms, 144 k-points): 24 s on 4 vCPUs (AMD EPYC)."]}}